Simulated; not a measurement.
{"material": "amorphous SiO₂/largely crystalline HfO₂ with an oxide layer of Eu, at 3.6×10¹⁴ cations/cm²", "family": "thinner and thicker dipole layers between amorphous silica and largely crystalline hafnia", "design": {"dopant": "Eu", "codopant": null, "share": 50, "cations": 4}, "added_cations_1e14_per_cm2": {"Eu": 3.63}, "method": "Learned potentials made this structure. NEP89 quenched the two films, and PET-MAD relaxed them, and then, with every mass set to 25 u, melted the middle of the stack at 5000 K, held it at 3200 K for 4.5 ps, cooled it to 1400 K in 9 ps and then to 100 K, and relaxed it. r²SCAN in VASP at 420 eV (PAW, Γ point, dipole correction) then relaxed it for up to 12 steps, towards 0.12 eV/Å. Atoms tagged 0 stayed where the potentials put them, and those tagged 2 moved as one body. A threshold shift is the vacuum step of a blank, which is the same stack with a layer of HfO₂, less this stack's. The learned potential is poor for open 4f shells, so it melted Y in place of Eu, and only the DFT relaxation tells the two apart. There Eu is trivalent, with its 4f electrons held in the core, so their levels are left out of the gap. Our DFT code has no PAW file of Eu, Gd or Yb with 4f in the core, so VASP calculated these cells. The undoped ones are our DFT code's. The blank's layer has as many cations as this one. What HSE06 adds to the blank is taken from a blank with eight. No cell was tested for whether bonds still join the silica to the hafnia.", "check_against_measurements": "At this dose the method failed its check. With La, Al and Y, mean shifts from the blank were 0.165 V off, where predicting no shift gives 0.166, though the three came out in the measured order. From the stack with no layer, which wasn't the check's zero, they were 0.05 V off. The measured values were interpolated or scaled from other doses, and the other elements and quantities are unchecked at this one. No measured shift was compared for Eu.", "limits": "There is no silicon channel, gate metal or fixed charge, and the layer was put at the interface by hand. The potentials have no explicit long-range electrostatics. PET-MAD's energies favour large dipoles more than r²SCAN's do, so it probably exaggerates differences between layers. The slab's free faces can set its gap. The melt's height is fixed by an assumed volume for each oxide, which the added thickness mostly repeats.", "note": "This is one small glass. Its step scatters from glass to glass by 0.6 to 1.2 V, depending on the layer, so only the mean of many is a prediction. A state's shares are of its weight inside VASP's PAW spheres, and another division would give other shares.", "zero_of_the_shifts": "The blank only adds HfO₂ to HfO₂, which should shift nothing, yet its vacuum step lies 0.21 ± 0.05 V from that of the stack with no layer, for an unknown cause. So the zero of these shifts is unsure by about that much, and those from the blank were mostly more negative than the measured ones.", "threshold_shift_of_all_cells_V": {"mean": -0.26, "standard_error": 0.078, "cells": 127, "mean_from_the_stack_with_no_layer": -0.049}, "r2SCAN": {"vacuum_step_hafnia_less_silica_eV": -1.751, "slab_gap_eV": 3.636, "highest_filled_state_shares": {"O": 0.95, "Si": 0.0, "Hf": 0.02, "Eu": 0.03}, "lowest_empty_state_shares": {"O": 0.22, "Si": 0.0, "Hf": 0.77, "Eu": 0.01}, "threshold_shift_V": 0.152, "largest_force_left_eV_per_angstrom": 0.485, "dopants": {"Eu": {"effective_coordination_number": 5.15, "oxygen_bond_angstrom": 2.306, "share_of_its_oxygens_on_Si": 0.68, "share_of_its_oxygens_on_Hf": 0.47}}, "Si_O_Si_bridges": 37, "oxygens_on_one_Si": 22, "O_O_bonds": 0}, "structure_from_the_learned_potentials": {"cell_angstrom": [10.5, 10.5, 28.0], "elements": "O O Si O O Si O Si Si O O O Si O O O O O O O O O O Si O O O O O Si Si O Si Si O O O O Si O O O O Si Si O Si Si Si O O Si Si O Si O O O Si O O O Si O Si O O Si O O O Si O O Hf O O O Hf O Hf O O O O O O Hf O O Hf O O O O O Hf O Hf O Hf O Hf O Hf Hf O Hf Hf Hf O Hf O O Hf O O Hf O Hf O Hf O O O O O O O O Hf Hf O Hf O O O O Hf O Hf O O O O O Eu O O Eu O Eu O Eu", "tags": "1011100100000111101111000110011001011110001000101000001011010010000110101212212112111221121111211222112222122221212121221122122111121112222112121111111111", "positions_angstrom": [[6.608, 7.01, 11.229], [4.267, 9.809, 8.882], [10.036, 4.004, 12.515], [2.73, 3.385, 15.827], [9.29, 7.884, 13.79], [1.011, 0.326, 6.835], [6.202, 9.382, 6.962], [9.749, 8.716, 12.49], [4.406, 6.244, 7.304], [1.91, 1.123, 5.733], [3.037, 5.492, 7.694], [6.726, 3.792, 5.274], [10.164, 8.204, 6.722], [1.221, 6.667, 9.852], [0.699, 7.823, 12.17], [2.788, 6.3, 11.48], [8.924, 3.654, 11.385], [7.624, 4.59, 7.692], [4.241, 8.004, 13.198], [6.885, 8.105, 14.993], [2.55, 2.099, 13.435], [2.386, 8.944, 10.437], [8.337, 10.475, 7.952], [10.288, 6.881, 9.264], [7.386, 8.302, 9.001], [2.039, 4.098, 9.504], [8.542, 8.879, 11.414], [5.408, 3.419, 7.556], [9.9, 5.67, 8.258], [3.854, 9.448, 13.796], [7.298, 9.526, 15.59], [10.489, 1.35, 7.54], [3.357, 1.663, 6.26], [1.838, 7.574, 11.02], [8.288, 2.269, 6.62], [1.043, 4.388, 11.919], [2.985, 0.993, 10.428], [10.213, 2.668, 13.436], [7.794, 7.748, 10.488], [9.252, 4.658, 5.77], [2.946, 2.609, 7.541], [0.332, 9.541, 6.109], [1.03, 8.019, 15.882], [2.288, 4.052, 7.869], [7.985, 3.82, 6.302], [8.599, 2.178, 9.256], [7.774, 2.813, 10.575], [4.647, 9.438, 7.341], [2.812, 10.234, 9.471], [0.233, 6.815, 6.087], [1.908, 10.267, 8.059], [6.268, 4.406, 8.545], [8.918, 1.454, 7.859], [4.84, 5.424, 5.938], [3.45, 2.384, 14.764], [10.433, 8.205, 8.336], [3.799, 4.059, 11.518], [6.646, 3.911, 10.003], [7.622, 9.087, 7.616], [9.107, 6.777, 10.332], [4.16, 0.255, 6.488], [5.475, 5.844, 8.512], [1.559, 3.836, 16.802], [4.175, 7.852, 7.094], [10.364, 5.351, 6.725], [8.543, 8.26, 6.563], [1.026, 4.237, 6.868], [2.38, 4.627, 11.008], [6.032, 5.936, 14.034], [4.233, 2.712, 5.344], [6.808, 1.956, 11.532], [5.255, 3.833, 5.959], [9.066, 6.432, 16.207], [6.923, 0.72, 22.666], [2.048, 9.776, 16.167], [6.926, 4.219, 22.676], [1.672, 0.718, 22.666], [5.75, 2.216, 16.915], [2.967, 9.46, 22.297], [2.229, 9.811, 13.969], [6.826, 6.029, 18.495], [9.693, 2.467, 20.907], [3.107, 10.107, 17.817], [5.77, 0.717, 19.024], [6.049, 6.12, 16.747], [9.364, 7.719, 22.718], [6.971, 5.966, 20.714], [4.74, 0.408, 17.208], [7.95, 4.35, 15.046], [6.968, 9.469, 20.709], [4.675, 6.985, 15.457], [8.33, 2.365, 16.68], [5.871, 7.789, 19.126], [2.081, 4.55, 18.157], [6.972, 2.476, 20.712], [8.271, 4.45, 18.264], [6.984, 2.556, 18.471], [1.72, 5.964, 20.714], [2.97, 2.463, 22.3], [6.924, 7.721, 22.667], [7.275, 9.395, 18.722], [0.342, 2.782, 17.237], [8.219, 9.466, 22.292], [4.44, 9.462, 20.907], [0.306, 0.717, 21.192], [8.22, 2.465, 22.296], [8.375, 7.731, 18.517], [8.22, 5.966, 22.299], [2.968, 5.961, 22.301], [0.305, 7.716, 21.193], [4.113, 7.713, 22.724], [0.856, 1.014, 13.579], [4.118, 4.212, 22.726], [7.188, 0.361, 14.764], [5.554, 7.714, 21.196], [0.417, 9.869, 17.711], [4.442, 5.964, 20.913], [9.225, 4.285, 16.529], [1.671, 7.713, 22.669], [0.308, 4.217, 21.196], [5.862, 4.226, 19.073], [2.481, 6.378, 18.684], [9.364, 0.714, 22.717], [9.691, 9.468, 20.901], [9.662, 5.343, 13.375], [4.112, 0.708, 22.719], [1.722, 2.473, 20.713], [8.728, 9.563, 16.452], [6.283, 9.628, 16.944], [4.614, 0.144, 13.101], [7.963, 6.38, 14.441], [5.559, 4.216, 21.2], [3.146, 6.074, 14.611], [10.03, 8.002, 17.273], [3.529, 7.016, 17.254], [4.444, 2.466, 20.913], [1.718, 9.464, 20.71], [9.367, 4.215, 22.72], [5.553, 0.714, 21.194], [8.412, 0.703, 18.668], [9.767, 0.907, 17.118], [1.675, 4.216, 22.674], [0.575, 0.668, 15.5], [9.692, 5.966, 20.91], [0.724, 7.278, 18.738], [10.258, 10.223, 12.646], [4.506, 1.85, 11.826], [0.642, 4.903, 15.969], [4.08, 9.074, 15.459], [1.068, 6.462, 14.302], [3.502, 1.043, 15.697], [6.824, 2.454, 14.876], [4.849, 2.857, 14.135], [4.936, 6.166, 12.235]]}, "structure_after_r2SCAN": {"cell_angstrom": [10.5, 10.5, 28.0], "elements": "O O Si O O Si O Si Si O O O Si O O O O O O O O O O Si O O O O O Si Si O Si Si O O O O Si O O O O Si Si O Si Si Si O O Si Si O Si O O O Si O O O Si O Si O O Si O O O Si O O Hf O O O Hf O Hf O O O O O O Hf O O Hf O O O O O Hf O Hf O Hf O Hf O Hf Hf O Hf Hf Hf O Hf O O Hf O O Hf O Hf O Hf O O O O O O O O Hf Hf O Hf O O O O Hf O Hf O O O O O Eu O O Eu O Eu O Eu", "tags": "1011100100000111101111000110011001011110001000101000001011010010000110101212212112111221121111211222112222122221212121221122122111121112222112121111111111", "positions_angstrom": [[6.667, 6.955, 11.149], [4.267, 9.809, 8.882], [10.184, 3.984, 12.478], [3.344, 3.257, 15.799], [9.452, 7.983, 13.815], [1.011, 0.326, 6.835], [6.202, 9.382, 6.962], [9.862, 8.732, 12.449], [4.406, 6.244, 7.304], [1.91, 1.123, 5.733], [3.037, 5.492, 7.694], [6.726, 3.792, 5.274], [10.164, 8.204, 6.722], [1.24, 6.629, 9.8], [0.771, 7.79, 12.101], [2.745, 6.166, 11.46], [9.087, 3.783, 11.286], [7.624, 4.59, 7.692], [4.102, 8.032, 12.409], [7.05, 8.097, 14.684], [2.83, 2.138, 13.339], [2.362, 8.888, 10.319], [8.337, 10.475, 7.952], [10.288, 6.881, 9.264], [7.386, 8.302, 9.001], [1.976, 4.053, 9.47], [8.592, 8.88, 11.427], [5.408, 3.419, 7.556], [9.9, 5.67, 8.258], [4.057, 9.337, 13.332], [7.707, 9.43, 15.271], [10.489, 1.35, 7.54], [3.357, 1.663, 6.26], [1.908, 7.52, 10.96], [8.288, 2.269, 6.62], [1.218, 4.194, 11.935], [2.917, 0.948, 10.463], [10.272, 2.607, 13.37], [7.829, 7.765, 10.488], [9.252, 4.658, 5.77], [2.946, 2.609, 7.541], [0.332, 9.541, 6.109], [1.572, 7.899, 15.623], [2.288, 4.052, 7.869], [7.985, 3.82, 6.302], [8.599, 2.178, 9.256], [7.921, 2.887, 10.579], [4.647, 9.438, 7.341], [2.794, 10.21, 9.46], [0.233, 6.815, 6.087], [1.908, 10.267, 8.059], [6.268, 4.406, 8.545], [8.918, 1.454, 7.859], [4.84, 5.424, 5.938], [3.876, 2.305, 14.581], [10.433, 8.205, 8.336], [3.906, 4.001, 11.294], [6.638, 3.808, 9.992], [7.622, 9.087, 7.616], [9.14, 6.787, 10.345], [4.16, 0.255, 6.488], [5.475, 5.844, 8.512], [2.021, 3.691, 16.57], [4.175, 7.852, 7.094], [10.364, 5.351, 6.725], [8.543, 8.26, 6.563], [1.026, 4.237, 6.868], [2.439, 4.541, 10.936], [6.348, 5.886, 13.845], [4.233, 2.712, 5.344], [7.145, 2.085, 11.75], [5.255, 3.833, 5.959], [9.657, 6.273, 16.031], [7.586, 0.659, 22.296], [2.498, 9.731, 15.83], [7.589, 4.159, 22.305], [2.334, 0.657, 22.296], [6.274, 2.144, 16.564], [3.63, 9.4, 21.927], [2.498, 9.887, 13.626], [7.55, 5.953, 18.176], [10.356, 2.407, 20.536], [3.597, 9.941, 17.456], [6.314, 0.67, 18.716], [6.922, 6.211, 16.343], [10.027, 7.659, 22.348], [7.634, 5.906, 20.344], [5.208, 0.452, 17.017], [8.24, 4.289, 14.84], [7.63, 9.409, 20.338], [5.186, 6.904, 15.289], [8.838, 2.246, 16.278], [6.496, 7.708, 18.751], [2.37, 4.508, 17.929], [7.635, 2.416, 20.342], [8.857, 4.299, 17.882], [7.544, 2.494, 18.053], [2.382, 5.903, 20.344], [3.632, 2.403, 21.93], [7.586, 7.66, 22.297], [7.805, 9.291, 18.305], [0.844, 2.616, 16.996], [8.882, 9.406, 21.922], [5.102, 9.402, 20.536], [0.968, 0.657, 20.822], [8.883, 2.405, 21.926], [8.981, 7.64, 18.312], [8.883, 5.906, 21.929], [3.631, 5.901, 21.931], [0.968, 7.656, 20.823], [4.776, 7.653, 22.354], [1.145, 1.0, 13.287], [4.78, 4.152, 22.356], [7.871, 0.22, 14.401], [6.216, 7.654, 20.826], [0.876, 9.786, 17.337], [5.105, 5.904, 20.543], [9.718, 4.136, 16.1], [2.334, 7.653, 22.299], [0.971, 4.156, 20.826], [6.486, 4.201, 18.7], [2.98, 6.28, 18.383], [10.027, 0.654, 22.347], [10.354, 9.407, 20.53], [9.922, 5.356, 13.31], [4.775, 0.648, 22.349], [2.385, 2.413, 20.343], [9.041, 9.351, 16.314], [6.636, 9.648, 16.583], [4.942, 0.058, 12.826], [8.205, 6.337, 14.444], [6.222, 4.156, 20.83], [3.723, 6.001, 14.278], [10.549, 7.905, 16.986], [4.237, 6.724, 17.046], [5.107, 2.406, 20.542], [2.381, 9.404, 20.34], [10.03, 4.154, 22.35], [6.216, 0.654, 20.824], [8.891, 0.653, 18.332], [10.22, 0.842, 16.807], [2.338, 4.156, 22.304], [0.945, 0.612, 15.178], [10.355, 5.906, 20.54], [1.299, 7.288, 18.466], [10.459, 10.221, 12.463], [4.696, 1.828, 11.625], [1.174, 4.652, 15.562], [4.306, 8.786, 14.938], [1.575, 6.354, 14.003], [3.972, 0.899, 15.41], [7.388, 2.309, 14.176], [5.221, 2.769, 13.846], [5.011, 6.004, 12.134]]}, "run_times": ["melt and quench of 2 cells with the learned potential PET-MAD, 64 runs (154 atoms): 1,886 to 5,614 s each on 4 vCPUs (AMD EPYC, Intel Xeon).", "r²SCAN relaxation in VASP, 127 runs (154 atoms): 874 to 3,984 s each on 16 vCPUs (AMD EPYC, Intel Xeon).", "HSE06 single point in VASP, 4 runs (154 atoms): 1,485 to 1,872 s each on 16 vCPUs (AMD EPYC, Intel Xeon)."]}